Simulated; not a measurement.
{"formula": "CmBr2F", "space_group": "R3m", "property": "band gap", "method": {"name": "HSE06, without phonons or spin–orbit coupling, but for the values that name the coupling", "program": "dft", "known_error": "We have no test on such magnets, and in our tests on four magnetic dioxides of actinides HSE06 missed the measured gap by 0.3 eV on average."}, "notes": ["The least direct gap is taken within one spin.", "That is with the moments along c, and is only an estimate, since a magnet's band edges may be other states in the two methods.", "Coordinates of k are in the reciprocal axes of the conventional cell.", "The remaining notes are on the crystal's structure and ground state.", "Nearly all the compounds of Cm from which the hull is built are copies of like elements' compounds, so a missing competing phase is likelier than usual.", "r²SCAN+rVV10 can choose the wrong magnetic order, or give one to a crystal that really has none."], "caution": "The crystal's structure or ground state is in some doubt; see the notes after the results.", "structure": {"cell": {"a": 4.087, "c": 20.923}, "sites": [["Cm", "3a", 0, 0, 0], ["Br", "3a", 0, 0, 0.2409], ["Br", "3a", 0, 0, 0.4258], ["F", "3a", 0, 0, 0.6666]], "relaxed_in": "r²SCAN+rVV10", "starting_structure": "a guess, made by putting other elements into another crystal's structure, with its cell estimated from like compounds, by learned potentials and a fit to DFT's volumes"}, "values": {"band_gap_eV": 4.72, "gap_type": "indirect", "valence_top_at": "Γ", "conduction_bottom_at": "zone-boundary point k = (0, 0, 1.5)", "least_direct_gap_eV": 4.85, "least_direct_gap_at": "Γ", "band_gap_with_spin_orbit_eV": 4.31}, "ground_state": {"method": "r²SCAN+rVV10", "program": "dft", "energy_above_hull_meV_per_atom": 0, "band_gap_eV": 3.52, "band_gap_with_spin_orbit_eV": 3.1, "magnetic_order": "ferromagnetic", "kind_of_order_is_decided_in_this_method": false}, "notes_on_the_results": {"notes": ["Both edges belong to the majority spin.", "The gap with spin–orbit coupling is HSE06's, less the 0.41 eV that the coupling takes from the gap in r²SCAN+rVV10 on this structure.", "The remaining notes are on the crystal's structure and ground state.", "The crystal's relaxation began in space group Cm with 4 atoms in the primitive cell, and ended within 0.03 Å of the higher symmetry of space group R3m.", "The magnetic order is undecided, since the lowest states are too close to rank with confidence.", "The gap depends on the order: in r²SCAN+rVV10 and on the same k-points, another state, with opposed spins and no net moment, has a gap that is 0.14 eV wider."]}, "run_times": {"this_property": ["HSE06 single point with band energies (4 atoms, 64 k-points, bands at 4 k-points, spin-polarised): 35 s on 16 vCPUs (AMD EPYC)."]}}